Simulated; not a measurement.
{"formula": "Ti2TaBi", "space_group": "P4/mmm", "property": "plasma frequency and Fermi velocity", "method": {"name": "r²SCAN", "program": "The DFT code and BoltzTraP2 26.3.1", "known_error": "In our tests on 28 metals, its plasma frequencies missed the measured ones by 13% in the median and were mostly too high, most of all in the magnets Fe and FeSn, at 1.7 and 2.6 times the measured."}, "notes": ["BoltzTraP2 interpolated the bands from 252 irreducible k-points. The sums over the Fermi surface are at 300 K, without spin–orbit coupling. The plasma frequency is Drude's, unscreened. All electrons are taken to have one mean free path λ, which isn't calculated. Correlations that make electrons heavier are left out."], "values": {"plasma_frequency_eV": 3.88, "rms_fermi_velocity_1e5_m_per_s": 3.83, "resistivity_times_mean_free_path_1e-16_ohm_m2": 13.5, "lowest_plasma_frequency_eV": 3.53, "highest_plasma_frequency_eV": 4.51, "resistivity_times_mean_free_path_along_best_axis_1e-16_ohm_m2": 9.99, "resistivity_times_mean_free_path_along_worst_axis_1e-16_ohm_m2": 16.3}, "structure": {"cell": {"a": 3.504, "c": 6.127}, "sites": [["Ti", "2g", 0, 0, 0.2358], ["Ta", "1c", 0.5, 0.5, 0], ["Bi", "1d", 0.5, 0.5, 0.5]], "relaxed_in": "r²SCAN", "starting_structure": "a calculated one from the Alexandria database"}, "ground_state": {"method": "r²SCAN", "program": "dft", "energy_above_hull_meV_per_atom": 73, "magnetic_order": "none"}, "notes_on_the_results": {"notes": ["The plasma frequency is 3.53 eV in the ab plane and 4.51 along c, with a root mean square of 3.88. On their own k-mesh, these sums have 0.74 states per eV and atom at the Fermi level.", "The resistivity times λ is 16.3 × 10⁻¹⁶ Ω m² in the ab plane and 9.99 along c, with a harmonic mean of 13.5."]}, "run_times": {"this_property": ["r²SCAN single point with band energies, 3 runs (4 atoms, 576 k-points): from 9 s (bands at 105 k-points) to 20 s (bands at 320 k-points) on 4 vCPUs, summing to 40 s.", "BoltzTraP2, band interpolation and Boltzmann transport, 2 runs (4 atoms, 4 bands): 5 s (105 irreducible k-points) and 5 s (252 irreducible k-points) on 4 vCPUs (AMD EPYC).", "Together these used 3.3 vCPU-minutes."]}}